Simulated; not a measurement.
{"formula": "Mg3Cd", "space_group": "P6_3/mmc", "property": "relaxed structure and ground state", "method": {"name": "B3LYP", "program": "dft", "in_general": "The crystal is relaxed with density functional theory in a plane-wave PAW code, using B3LYP, a hybrid functional that was fitted to molecules, with a fifth of exact exchange, with spin. DFT starts from a learned potential's guess (PET-MAD or PET-OMat) where that lies near the starting structure, and from the starting structure too where the guess goes far. A few collinear magnetic orders are tried wherever a moment survives, and the relaxation keeps the starting symmetry unless such an order lowers it. All this is at 0 K, for perfectly ordered crystals, without zero-point energy, spin–orbit coupling, a Hubbard U or long-range dispersion forces. Here r²SCAN relaxes each crystal first and searches its magnetic orders. B3LYP then relaxes it again on a coarser k-mesh, and its energy is corrected to the usual mesh by the change that r²SCAN shows between the two. In HSE06, where we tested it, that leaves an error of about 2 meV per atom in an insulator, and up to 20 in a metal. Where both functionals give a crystal no moments and a gap of over 0.15 eV, and r²SCAN shows that the coarser mesh displaces its structure, that is corrected in the same way."}, "notes": ["B3LYP began from r²SCAN's result, and ran on a coarser k-mesh. Its energy is corrected to the usual mesh by the change that r²SCAN shows between the two, which in a metal leaves it uncertain by 5 to 20 meV per atom."], "values": {"volume_Å3_per_atom": 22.2, "density_g_per_cm3": 3.47, "formation_energy_eV_per_atom": -0.086, "band_gap_eV": 0.0, "magnetic_order": "none"}, "structure": {"cell": {"a": 6.345, "c": 5.094}, "sites": [["Mg", "6h", 0.8326, 0.6652, 0.25], ["Cd", "2c", "1/3", "2/3", 0.25]], "relaxed_in": "B3LYP", "starting_structure": "a calculated one from the Materials Project", "before_relaxation": {"space_group": "P6_3/mmc", "cell": {"a": 6.3, "c": 4.947}, "sites": [["Mg", "6h", 0.8325, 0.665, 0.25], ["Cd", "2c", "1/3", "2/3", 0.25]]}}, "notes_on_the_results": {"notes": ["Relaxed Mg₃Cd: space group P6_3/mmc, 8 atoms in the primitive cell, 22.20 Å³ per atom, 3.47 g/cm³", "Neighbours: Mg has 4 Cd (2 at 3.13 and 2 at 3.17 Å) and 8 Mg (4 at 3.14, 2 at 3.16 and 2 at 3.19 Å) [anticuboctahedron]. Cd has 12 Mg (6 at 3.13 and 6 at 3.17 Å) [anticuboctahedron].", "Formation energy: −0.086 eV per atom, from hcp Mg (space group P6_3/mmc) and hcp Cd (space group P6_3/mmc).", "Magnetism: no moments.", "r²SCAN had relaxed the crystal to 21.35 Å³ per atom.", "Band gap (B3LYP): none, so it is a metal."]}, "run_times": {"this_calculation": ["r²SCAN single point, 6 runs (8 atoms): from 5 s (80 k-points) to 9 s (640 k-points) on 4 vCPUs (AMD EPYC), summing to 44 s.", "r²SCAN relaxation (8 atoms, 288 k-points, 5 steps): 12 s on 4 vCPUs (AMD EPYC).", "B3LYP relaxation (8 atoms, 80 k-points, 4 steps): 2.0 min on 16 vCPUs (Intel Xeon).", "Together these used 35 vCPU-minutes."]}}